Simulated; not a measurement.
{"material": "amorphous SiO₂/largely crystalline HfO₂ with an oxide layer of 50% La and 50% Th", "family": "dipole layers between amorphous silica and largely crystalline hafnia", "design": {"dopant": "Th", "codopant": "La", "share": 50}, "added_cations_1e14_per_cm2": {"La": 3.63, "Th": 3.63}, "method": "Learned potentials made this structure. NEP89 quenched the two films, and PET-MAD relaxed them, and then, with every mass set to 25 u, melted the middle of the stack at 5000 K, held it at 3200 K for 4.5 ps, cooled it to 1400 K in 9 ps and then to 100 K, and relaxed it. r²SCAN at 500 eV (PAW, Γ point, dipole correction) then relaxed it for up to 12 steps, towards 0.12 eV/Å. Atoms tagged 0 stayed where the potentials put them, and those tagged 2 moved as one body. The undoped stacks' and crystalline oxides' values were calculated beforehand in the DFT code, with the same PAW files. A threshold shift is the vacuum step of a blank, which is the same stack with a layer of HfO₂, less this stack's.", "check_against_measurements": "This method missed its check: for six elements, differences between mean shifts were 0.32 V off, where 0.25 was allowed and predicting no change gives 0.44. That supports a large change's direction, and not its size. The other quantities are unchecked. No measured shift was compared for Th.", "limits": "There is no silicon channel, gate metal or fixed charge, and the layer was put at the interface by hand. The potentials have no explicit long-range electrostatics. PET-MAD's energies favour large dipoles more than r²SCAN's do, so it probably exaggerates differences between layers. The slab's free faces can set its gap. The melt's height is fixed by an assumed volume for each oxide, which the added thickness mostly repeats.", "note": "This is one small glass. Its step scatters from glass to glass by 0.6 to 1.2 V, depending on the layer, so only the mean of many is a prediction. A state's shares are as the DFT code divides it among the atoms, and another division would give other shares.", "zero_of_the_shifts": "The blank only adds HfO₂ to HfO₂, which should shift nothing, yet its vacuum step lies 0.26 ± 0.05 V from that of the stack with no layer, for an unknown cause. So the zero of these shifts is unsure by about that much, and those from the blank were mostly more negative than the measured ones.", "threshold_shift_of_all_cells_V": {"mean": -0.472, "standard_error": 0.069, "cells": 128, "mean_from_the_stack_with_no_layer": -0.207}, "r2SCAN": {"vacuum_step_hafnia_less_silica_eV": -2.016, "slab_gap_eV": 4.034, "highest_filled_state_shares": {"O": 0.93, "Si": 0.04, "Hf": 0.0, "Th": 0.01, "La": 0.02}, "lowest_empty_state_shares": {"O": 0.43, "Si": 0.0, "Hf": 0.51, "Th": 0.0, "La": 0.05}, "threshold_shift_V": 1.1, "largest_force_left_eV_per_angstrom": 0.264, "dopants": {"La": {"effective_coordination_number": 5.09, "oxygen_bond_angstrom": 2.411, "share_of_its_oxygens_on_Si": 0.45, "share_of_its_oxygens_on_Hf": 0.64}, "Th": {"effective_coordination_number": 5.93, "oxygen_bond_angstrom": 2.345, "share_of_its_oxygens_on_Si": 0.5, "share_of_its_oxygens_on_Hf": 0.5}}, "Si_O_Si_bridges": 39, "oxygens_on_one_Si": 18, "O_O_bonds": 0}, "structure_from_the_learned_potentials": {"cell_angstrom": [10.5, 10.5, 30.0], "elements": "O O O O O O O O O O Si O O Si O Si O Si Si Si O O Si O Si Si O O O O O O O O O Si Si Si Si O O O O Si Si Si Si O O O O O O Si O Si Si Si O Si Si O O O Si O O O O O O O O O Hf O O Hf O O O O Hf Hf O Hf Hf O O O O O O O Hf Hf Hf O O O Hf O O O O Hf O O O O O Hf Hf O O O O Hf O O O Hf Hf O O Hf Hf O O O Hf O Hf O O Hf Hf O Hf O Hf O O O O Th Th O O La La O Th O Th O O La O O O La O O O O", "tags": "1111110101100110011011001100011111101000000011001010110101000101010000002122121222221111211211111221122111122212122222112121221122222111112122111111111111111111111111", "positions_angstrom": [[1.338, 2.683, 11.693], [3.947, 7.521, 13.259], [1.157, 8.734, 15.342], [1.101, 0.325, 10.466], [9.747, 3.673, 10.299], [10.446, 0.737, 12.795], [4.453, 9.65, 6.946], [9.745, 6.786, 15.198], [8.537, 1.467, 6.497], [1.354, 5.075, 10.719], [5.7, 2.586, 14.302], [7.376, 3.233, 5.184], [0.946, 4.693, 7.186], [1.29, 1.066, 11.906], [5.914, 0.188, 10.824], [6.876, 3.673, 9.108], [5.668, 2.308, 6.709], [6.271, 0.208, 12.391], [0.855, 3.589, 10.423], [7.638, 4.477, 6.225], [7.431, 4.739, 10.154], [6.979, 2.118, 9.572], [7.037, 1.801, 5.969], [3.736, 7.984, 9.005], [9.29, 2.18, 16.489], [10.278, 10.228, 9.733], [4.227, 7.091, 6.598], [0.634, 2.072, 6.778], [2.06, 8.692, 7.079], [9.57, 8.878, 13.531], [6.585, 3.778, 13.758], [3.967, 5.934, 10.698], [7.818, 0.206, 12.811], [9.274, 9.798, 10.937], [2.428, 4.988, 14.586], [10.15, 5.696, 7.21], [0.106, 7.916, 14.35], [1.544, 3.213, 7.515], [5.978, 0.838, 9.356], [6.539, 0.26, 5.592], [0.088, 8.867, 8.912], [5.784, 6.479, 8.575], [7.687, 3.846, 7.723], [4.573, 2.698, 7.835], [5.41, 7.826, 12.559], [4.782, 6.972, 9.785], [0.469, 8.68, 7.33], [9.09, 5.178, 6.084], [5.645, 7.752, 10.962], [5.279, 3.87, 8.75], [5.526, 9.399, 12.982], [10.352, 9.984, 6.554], [2.444, 3.297, 16.507], [9.296, 10.125, 12.537], [9.738, 0.863, 8.684], [3.427, 4.02, 15.406], [5.798, 6.813, 6.967], [9.033, 5.161, 10.181], [4.536, 1.378, 8.791], [9.944, 0.983, 7.084], [3.575, 8.362, 7.416], [6.423, 6.981, 13.503], [6.461, 5.6, 6.138], [5.566, 1.358, 13.25], [6.073, 9.755, 6.809], [1.01, 0.065, 18.89], [9.519, 5.755, 8.703], [6.605, 8.215, 6.657], [3.15, 3.108, 7.174], [6.627, 10.364, 8.225], [1.504, 2.949, 9.103], [10.481, 7.232, 6.812], [4.708, 1.443, 22.998], [1.292, 5.335, 19.004], [1.206, 8.164, 24.388], [1.204, 9.418, 22.805], [4.349, 7.617, 20.01], [6.455, 5.58, 23.288], [2.855, 7.284, 17.315], [1.208, 6.693, 23.0], [6.454, 4.205, 24.758], [8.202, 9.42, 22.805], [9.956, 5.581, 23.288], [4.708, 2.912, 24.39], [6.137, 7.099, 17.745], [1.059, 4.12, 20.649], [8.188, 9.265, 20.662], [7.486, 5.066, 18.949], [8.205, 6.696, 22.998], [0.21, 2.129, 17.453], [4.342, 2.34, 18.25], [1.209, 4.167, 22.808], [6.507, 5.33, 21.248], [6.53, 8.18, 20.987], [3.12, 6.342, 19.159], [1.157, 9.573, 20.705], [2.453, 1.794, 17.88], [2.958, 1.765, 24.816], [2.955, 4.206, 24.766], [9.148, 5.952, 11.562], [8.005, 4.052, 20.607], [9.951, 1.766, 24.815], [2.958, 7.016, 24.816], [6.529, 0.167, 21.219], [2.554, 0.106, 16.782], [6.261, 6.646, 19.709], [8.83, 0.739, 15.994], [6.455, 9.456, 24.763], [8.206, 1.448, 22.989], [4.706, 6.695, 22.996], [2.813, 5.192, 21.069], [9.953, 0.33, 23.289], [4.959, 9.538, 20.58], [6.454, 7.014, 24.815], [9.956, 7.016, 24.814], [4.712, 9.419, 22.803], [4.703, 4.168, 22.807], [2.955, 0.33, 23.288], [3.039, 10.386, 21.07], [6.61, 2.841, 19.977], [1.205, 1.443, 23.005], [1.553, 8.873, 17.384], [4.707, 8.164, 24.388], [2.06, 2.616, 19.773], [2.956, 9.457, 24.757], [8.206, 2.914, 24.384], [8.3, 7.048, 17.093], [7.274, 5.678, 15.98], [8.206, 4.172, 22.802], [6.46, 1.763, 24.812], [8.205, 8.165, 24.389], [9.954, 4.208, 24.759], [6.458, 0.328, 23.287], [10.012, 8.287, 20.88], [9.988, 0.297, 21.071], [9.765, 1.282, 19.158], [10.257, 6.866, 19.415], [7.506, 8.583, 16.108], [1.206, 2.916, 24.392], [9.765, 2.945, 20.299], [2.957, 5.578, 23.292], [9.951, 9.457, 24.76], [9.925, 5.436, 21.002], [10.245, 8.123, 17.684], [4.986, 9.358, 15.796], [5.372, 7.175, 15.703], [2.493, 5.833, 12.364], [1.647, 7.967, 19.518], [2.579, 0.553, 12.667], [0.561, 4.911, 16.375], [8.157, 5.374, 13.59], [8.217, 7.542, 19.231], [6.77, 10.489, 16.984], [8.259, 2.416, 17.804], [6.233, 3.789, 17.557], [8.353, 10.402, 18.968], [5.457, 10.032, 18.745], [4.458, 3.143, 20.612], [1.022, 7.177, 13.251], [6.138, 2.093, 15.814], [4.083, 2.916, 14.437], [3.245, 9.968, 14.425], [4.723, 5.091, 19.049], [9.614, 5.664, 17.842], [4.599, 4.871, 16.134], [9.469, 3.46, 15.522]]}, "structure_after_r2SCAN": {"cell_angstrom": [10.5, 10.5, 30.0], "elements": "O O O O O O O O O O Si O O Si O Si O Si Si Si O O Si O Si Si O O O O O O O O O Si Si Si Si O O O O Si Si Si Si O O O O O O Si O Si Si Si O Si Si O O O Si O O O O O O O O O Hf O O Hf O O O O Hf Hf O Hf Hf O O O O O O O Hf Hf Hf O O O Hf O O O O Hf O O O O O Hf Hf O O O O Hf O O O Hf Hf O O Hf Hf O O O Hf O Hf O O Hf Hf O Hf O Hf O O O O Th Th O O La La O Th O Th O O La O O O La O O O O", "tags": "1111110101100110011011001100011111101000000011001010110101000101010000002122121222221111211211111221122111122212122222112121221122222111112122111111111111111111111111", "positions_angstrom": [[1.365, 2.708, 11.654], [4.097, 7.915, 13.065], [1.077, 9.041, 15.19], [1.173, 0.331, 10.361], [9.773, 3.681, 10.298], [10.7, 0.708, 12.773], [4.453, 9.65, 6.946], [9.835, 6.936, 14.977], [8.537, 1.467, 6.497], [1.385, 5.117, 10.691], [5.665, 2.575, 14.13], [7.376, 3.233, 5.184], [0.946, 4.693, 7.186], [1.445, 1.094, 11.766], [5.898, 0.23, 10.844], [6.876, 3.673, 9.108], [5.668, 2.308, 6.709], [6.464, 0.263, 12.352], [0.885, 3.625, 10.415], [7.638, 4.477, 6.225], [7.452, 4.735, 10.156], [6.985, 2.118, 9.558], [7.037, 1.801, 5.969], [3.736, 7.984, 9.005], [9.314, 2.483, 16.18], [10.31, 10.245, 9.714], [4.227, 7.091, 6.598], [0.634, 2.072, 6.778], [2.06, 8.692, 7.079], [9.377, 9.114, 13.536], [6.643, 3.606, 13.462], [4.073, 6.008, 10.716], [7.984, 0.702, 12.634], [9.32, 9.884, 10.94], [2.488, 5.224, 14.255], [10.15, 5.696, 7.21], [0.044, 8.203, 14.198], [1.544, 3.213, 7.515], [5.978, 0.838, 9.356], [6.539, 0.26, 5.592], [0.088, 8.867, 8.912], [5.784, 6.479, 8.575], [7.687, 3.846, 7.723], [4.573, 2.698, 7.835], [5.623, 7.895, 12.396], [4.838, 7.025, 9.753], [0.469, 8.68, 7.33], [9.09, 5.178, 6.084], [5.756, 7.877, 10.796], [5.279, 3.87, 8.75], [6.297, 9.264, 12.915], [10.352, 9.984, 6.554], [2.46, 3.528, 16.194], [9.355, 10.35, 12.5], [9.738, 0.863, 8.684], [3.45, 4.206, 15.076], [5.798, 6.813, 6.967], [9.052, 5.156, 10.168], [4.536, 1.378, 8.791], [9.944, 0.983, 7.084], [3.575, 8.362, 7.416], [6.338, 6.747, 13.283], [6.461, 5.6, 6.138], [5.525, 1.144, 13.346], [6.073, 9.755, 6.809], [0.998, 0.417, 18.606], [9.519, 5.755, 8.703], [6.605, 8.215, 6.657], [3.15, 3.108, 7.174], [6.627, 10.364, 8.225], [1.504, 2.949, 9.103], [10.481, 7.232, 6.812], [4.721, 1.819, 22.702], [1.319, 5.683, 18.748], [1.219, 8.54, 24.092], [1.216, 9.794, 22.508], [4.35, 7.985, 19.74], [6.468, 5.956, 22.991], [2.83, 7.553, 17.041], [1.221, 7.069, 22.704], [6.467, 4.581, 24.462], [8.215, 9.796, 22.509], [9.968, 5.958, 22.991], [4.72, 3.289, 24.093], [6.113, 7.423, 17.48], [1.055, 4.468, 20.36], [8.185, 9.626, 20.364], [7.49, 5.455, 18.635], [8.218, 7.072, 22.701], [0.232, 2.448, 17.142], [4.308, 2.648, 18.056], [1.222, 4.543, 22.512], [6.524, 5.7, 20.959], [6.524, 8.557, 20.714], [3.139, 6.686, 18.903], [1.159, 9.954, 20.417], [2.453, 2.076, 17.62], [2.97, 2.141, 24.519], [2.968, 4.582, 24.47], [9.22, 5.965, 11.532], [8.027, 4.449, 20.302], [9.964, 2.143, 24.519], [2.97, 7.393, 24.519], [6.537, 0.544, 20.923], [2.592, 0.376, 16.565], [6.242, 7.013, 19.444], [8.833, 1.046, 15.695], [6.468, 9.833, 24.467], [8.219, 1.824, 22.693], [4.719, 7.071, 22.7], [2.823, 5.544, 20.799], [9.966, 0.706, 22.992], [4.965, 9.908, 20.281], [6.467, 7.39, 24.518], [9.968, 7.392, 24.517], [4.725, 9.796, 22.506], [4.716, 4.544, 22.51], [2.968, 0.707, 22.991], [3.048, 10.774, 20.777], [6.638, 3.229, 19.686], [1.218, 1.819, 22.708], [1.548, 9.168, 17.158], [4.72, 8.54, 24.091], [2.028, 2.954, 19.502], [2.969, 9.834, 24.46], [8.218, 3.29, 24.088], [8.253, 7.183, 16.918], [7.253, 5.78, 15.821], [8.219, 4.548, 22.506], [6.473, 2.14, 24.516], [8.218, 8.541, 24.092], [9.967, 4.584, 24.463], [6.471, 0.704, 22.991], [10.021, 8.676, 20.602], [9.991, 0.687, 20.784], [9.754, 1.65, 18.86], [10.281, 7.23, 19.17], [7.563, 8.692, 15.821], [1.218, 3.292, 24.096], [9.762, 3.326, 19.991], [2.969, 5.954, 22.996], [9.964, 9.834, 24.464], [9.931, 5.798, 20.747], [10.244, 8.409, 17.463], [5.021, 9.533, 15.541], [5.386, 7.351, 15.42], [2.445, 6.283, 12.157], [1.673, 8.322, 19.279], [2.838, 0.652, 12.367], [0.625, 5.195, 16.17], [8.186, 5.237, 13.484], [8.216, 7.872, 18.998], [6.824, 10.615, 16.652], [8.306, 2.761, 17.499], [6.229, 4.021, 17.322], [8.377, 10.74, 18.664], [5.48, 10.348, 18.461], [4.437, 3.493, 20.327], [1.042, 7.717, 13.023], [6.046, 2.242, 15.696], [4.084, 3.05, 14.147], [3.218, 10.172, 14.251], [4.715, 5.433, 18.77], [9.675, 5.933, 17.641], [4.611, 5.048, 15.831], [9.498, 3.757, 15.2]]}, "run_times": ["melt and quench of 2 cells with the learned potential PET-MAD, 64 runs (166 atoms): 2,621 to 6,286 s each on 4 vCPUs (AMD EPYC, Intel Xeon).", "r²SCAN relaxation, 128 runs (166 atoms): 142 to 2,035 s each on 16 vCPUs (AMD EPYC, Intel Xeon).", "HSE06 single point, 4 runs (166 atoms): 445 to 639 s each on 16 vCPUs (AMD EPYC)."]}